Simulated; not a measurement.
{"formula": "VO2F", "space_group": "Pnma", "property": "electronic permittivity and Born charges", "method": {"name": "HSE06 perturbation theory, with the ions held, on the structure from r²SCAN+rVV10", "program": "dft", "known_error": "In our tests of HSE06 on 19 crystals without moments, the electronic permittivity was typically 2% from the measured one, and at worst 35% too low."}, "notes": ["The indices and the reflectance, at normal incidence, hold well below the gap and above the vibrations, and the polarisability is by Clausius and Mossotti's relation. A single permittivity is a mean over directions, and the single index and the reflectance follow from the mean electronic permittivity. The principal indices are listed lowest first, and the birefringence is their spread.", "Tensors have x along a and y in the plane of a and b, and a Born tensor is that of the atom at its site's listed position, with a row for each direction of the field. An element's sites are numbered in the structure's order.", "The structure's stability wasn't tested in HSE06.", "The remaining notes are on the crystal's structure and ground state.", "In our tests on thirteen oxides of pentavalent V, the gap in r²SCAN was from 13% narrower than the measured one to 30% wider, and more often wider."], "structure": {"cell": {"a": 12.562, "b": 3.554, "c": 4.208}, "sites": [["V", "4c", 0.0924, 0.25, 0.1109], ["O", "4c", 0.0927, 0.25, 0.484], ["O", "4c", 0.4373, 0.25, 0.5027], ["F", "4c", 0.2253, 0.25, 0.0048]], "relaxed_in": "r²SCAN+rVV10", "starting_structure": "a calculated one from the Materials Project"}, "values": {"electronic_permittivity": 3.79, "refractive_index": 1.95, "principal_refractive_indices": [1.803, 1.885, 2.14], "birefringence": 0.337, "reflectance_below_the_gap": 0.103, "electronic_polarisability_Å3_per_formula_unit": 5.41, "electronic_permittivity_tensor": [[3.25, 0, 0], [0, 4.58, 0], [0, 0, 3.55]], "born_charges_e": [{"site": "V", "mean": 4.71, "tensor": [[3.98, 0, 0.1], [0, 6.17, 0], [-0.21, 0, 3.99]]}, {"site": "O1", "mean": -1.17, "tensor": [[-0.42, 0, -0.15], [0, -0.57, 0], [0.1, 0, -2.52]]}, {"site": "O2", "mean": -2.44, "tensor": [[-1.51, 0, 0.36], [0, -4.94, 0], [0.33, 0, -0.88]]}, {"site": "F", "mean": -1.09, "tensor": [[-2.05, 0, 0.49], [0, -0.65, 0], [0.54, 0, -0.58]]}]}, "ground_state": {"method": "r²SCAN+rVV10", "program": "dft", "energy_above_hull_meV_per_atom": 8, "magnetic_order": "none"}, "notes_on_the_results": {"notes": ["The remaining notes are on the crystal's structure and ground state.", "Another structure of this formula, one from the Materials Project in space group Cc, lies 8 meV per atom below the crystal."]}, "run_times": {"this_property": ["HSE06 single point (16 atoms, 24 k-points): 17 s on 16 vCPUs (Intel Xeon).", "HSE06 DFPT permittivity and Born charges with their ground state (16 atoms, 24 k-points, further k-points of its own for the field's response): 42 s on 16 vCPUs (Intel Xeon).", "Together these used 16 vCPU-minutes."]}}